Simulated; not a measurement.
{"formula": "Sc2Se2S", "space_group": "C2/m", "property": "point defect", "of": {"defect": "interstitial H"}, "method": {"name": "DD-RSH-CAM supercell at one k-point, with the atoms held where r²SCAN left them after a search in PBEsol, and corrected for its size", "program": "VASP 6.6.1, with our DFT code for the band gap and the permittivities, and pydefect 0.10.1 for the correction", "known_error": "Hydrogen's levels were 0.13 eV from measured ones on average in eight semiconductors."}, "notes": ["Charges from +1 to −1 were calculated, in a supercell of 50 atoms whose images lie 10.5 Å apart. There, at one mean-value k-point, away from Γ, VASP relaxed eleven defect structures with PBEsol, and then, with r²SCAN, the best at each charge that the defect held. A relaxation stops, often at its first step in the second functional, once it is predicted to gain under 4 meV more in the first or 8 meV in the second, and that gain is counted. One that runs out of steps may have up to 50 meV left. The size correction (after Kumagai and Oba) uses a static permittivity of 21 to 25 by axis.", "Only its likeliest places were calculated, so a lower one may have been missed. Only the nearest neighbours are listed, so longer bonds may be left out."], "structure": {"cell": {"a": 6.524, "b": 11.458, "c": 6.487, "beta": 107.19}, "sites": [["Sc", "2a", 0, 0, 0], ["Sc", "2d", 0, 0.5, 0.5], ["Sc", "4g", 0, 0.3376, 0], ["Se", "8j", 0.2422, 0.164, 0.252], ["S", "4i", 0.2746, 0, 0.7685]], "relaxed_in": "r²SCAN", "starting_structure": "a calculated one, made by putting other elements into a structure from the Materials Project or the Crystallography Open Database and relaxing it with the learned potential PET-OMat"}, "values": {"host_band_gap_eV": 1.8, "stable_charges": [1, -1], "transition_levels": [{"charges": "+1/-1", "above_valence_band_eV": 1.66, "below_conduction_band_eV": 0.14}]}, "ground_state": {"method": "r²SCAN", "program": "our DFT code", "energy_above_hull_meV_per_atom": 8, "magnetic_order": "none"}, "notes_on_the_results": {"notes": ["VASP then ran DD-RSH-CAM on three of the defect's structures and on the perfect cell, with the atoms held. Those are the states that were stable in r²SCAN or might become so, and the hybrid hasn't tested any other charge. The valence-band top is the perfect cell's highest level, moved by r²SCAN's step from its k-point to the true top, and the gap of 1.8 eV is DD-RSH-CAM's by our DFT code. DD-RSH-CAM's share of exact exchange falls from 100% at short range to 12% at long range, which is the inverse of the crystal's electronic permittivity, and is half way between at 0.4 Å.", "As the Fermi level rises through the gap, the defect's charge goes from +1 to −1. (+1/−1) lies 1.66 eV above the valence-band top and 0.14 eV below the conduction-band bottom. It takes more than one electron at once (negative U), and there the charge 0 lies 0.13 eV higher by a hydrogen-like estimate.", "Counting from the valence-band top, the study from r²SCAN's energies, in HSE06's gap of 1.5 eV, has (+1/−1) at 1.35 eV. That puts (+1/−1) 0.18 eV below HSE06's conduction-band bottom.", "At a charge of +1, it has 1 S at 1.37 Å. At a charge of −1, it has 3 Sc at 2.01 to 2.07 Å and 1 Se at 2.43 Å.", "The remaining notes are on the crystal's structure and ground state.", "At its size, the gap in r²SCAN is typically 20 to 40% too narrow, by our tests, and can be under half the real one."]}, "run_times": {"this_property": ["Our DFT code, r²SCAN DFPT permittivity and Born charges with their ground state (10 atoms, 80 k-points, further k-points of its own for the field's response): 56 s on 16 vCPUs (AMD EPYC).", "Our DFT code, RPA@r²SCAN dielectric matrix at one q-point with its ground state (10 atoms, 3 k-points, 966 empty bands, 150 eV screening cutoff): 11 s on 16 vCPUs (AMD EPYC).", "Our DFT code, DD-RSH-CAM single point (10 atoms, 80 k-points): 1.7 min on 16 vCPUs (Intel Xeon 6975P-C).", "Our DFT code, DD-RSH-CAM's screened stand-in single point with band energies (10 atoms, 80 k-points, bands at 2 k-points): 2.4 min on 16 vCPUs (Intel Xeon).", "Our DFT code, r²SCAN single point (10 atoms, 36 k-points): 5 s on 4 vCPUs (AMD EPYC 9R45).", "Our DFT code, HSE06 single point with band energies (10 atoms, 80 k-points, bands at 2 k-points): 2.6 min on 16 vCPUs (Intel Xeon).", "Our DFT code, r²SCAN single point with band energies (10 atoms, 100 k-points, bands at 4 k-points): 13 s on 4 vCPUs (Intel Xeon 6975P-C).", "Our DFT code, r²SCAN DFPT Γ-point phonons, permittivity and Born charges with their ground state (10 atoms, 80 k-points, further k-points of its own for the field's response): 3.5 min on 4 vCPUs (Intel Xeon Gold 6455B).", "pydefect, finite-size charge corrections, 13 runs: 2 to 3 s each on 4 vCPUs, summing to 28 s.", "Its runs, timed or not, include those on the perfect crystal, and the semilocal search for the defect's structures."]}}